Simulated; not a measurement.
{"formula": "InAl3As4", "space_group": "P-43m", "property": "a dopant's or impurity's charge states, levels and formation energy", "of": {"defect": "interstitial Ar"}, "series": ["Guests between the atoms in InAl3As4 (P-43m)", "Ar between the atoms in different crystals"], "results": {"r²SCAN": {"method": {"name": "r²SCAN supercell at one k-point, searched from several starting structures in PBEsol, corrected for its size, and set against HSE06's band edges, with the energies of the states that are stable or nearly so from a larger supercell of 96 atoms", "program": "VASP 6.6.1 for the supercells and the alignment of the band edges, and our DFT code for the host's permittivities, gap in HSE06 and competing phases, with our own scripts for the search, the relaxations and the size correction", "known_error": "As it's run here, against 10 measured levels of interstitials (all in Si or Ge), this method was 0.08 eV off on average, or 7% of the gap (18% at worst), where guessing mid-gap is 27% off. Any that it didn't find in the gap (2) count as at its edge. That passed our mark. The tests of the method as it's run here weren't blind: the calculation, and our rules for which values count, were refined after results on those cases had been seen, though nothing was fitted to them. Formation energies were checked only for 8 interstitial 3d metals in Si, and were 0.43 eV (16%) from measured ones on average, and mostly too low.", "formation_energies": "They are VASP's, all lowered by 0.03 eV, which is our DFT code's difference from it on single points at a charge of 0, each with its own elements. That is because VASP's PAW files here are lighter."}, "values": {"host_band_gap_in_HSE06_eV": 2.15, "stable_charges": [2, 0], "transition_levels": [{"charges": "+2/0", "above_valence_band_eV": 0.28, "below_conduction_band_eV": 1.87}], "formation_energy_with_fermi_level_at_valence_band_top_eV": {"+2": 3.75, "+1": 4.26, "0": 4.31}, "formation_energy_with_fermi_level_in_mid_gap_eV": 4.31, "growth_for_these_energies": {"favours_the_defect": "most", "chemical_potentials_from_elements_at_0_K_eV": {"Ar": 0.0}, "in_equilibrium_with": ["elemental Ar"]}, "capture_of_a_carrier": {"charge_before": 2, "captures": "electron", "zero_phonon_line_eV": 1.64, "mean_phonon_energy_meV": 18, "huang_rhys_factor": 47.9, "classical_barrier_to_nonradiative_capture_eV": 0.19, "emission_peak_if_radiative_eV": 0.8, "emission_width_at_300_K_eV": 0.5}}, "bader_charges": {"method": "Bader's partition of r²SCAN's density in our DFT code, on VASP's structures and spins, in units of e. They are usually much smaller than formal charges.", "by_the_cell's_charge": {"+2": {"guest": -0.11, "nearest_neighbours": [{"element": "In", "count": 1, "mean_charge": 0.86, "in_the_perfect_crystal": 0.83}, {"element": "Al", "count": 2, "mean_charge": 2.05, "in_the_perfect_crystal": 2.09}, {"element": "As", "count": 2, "mean_charge": -1.4, "in_the_perfect_crystal": -1.78}]}, "0": {"guest": -0.21, "nearest_neighbours": [{"element": "In", "count": 1, "in_the_perfect_crystal": 0.83}, {"element": "Al", "count": 3, "mean_charge": 2.04, "in_the_perfect_crystal": 2.09}, {"element": "As", "count": 6, "mean_charge": -1.73, "in_the_perfect_crystal": -1.78}]}}}, "second_code": {"method": "Our DFT code repeated the stable states in r²SCAN as single points on VASP's structures and spins, with its own PAW files and its own energies of the elements. It then searched each for a lower electronic state, with the spin free and the atoms held. The structures, the band edges, any change in a larger supercell and any hydrogen-like estimate are taken from the first calculation, so those aren't checked.", "levels_above_valence_band": {"(+2/0)": {"VASP_eV": 0.28, "dft_eV": 0.29, "difference_as_percent_of_the_gap": 0.3}}, "formation_energy_from_the_elements_in_mid_gap": {"VASP_eV": 4.33, "dft_eV": 4.31, "difference_as_percent": -0.6}, "search_by_charge": {"+2": "It found no state more than 0.05 eV lower.", "0": "It found no state more than 0.05 eV lower."}}}, "HSE06": {"method": {"name": "HSE06 supercell at one k-point, with the atoms relaxed from where r²SCAN left them after a search in PBEsol, and corrected for its size, with r²SCAN's changes of energy in a larger supercell of 96 atoms", "program": "Our DFT code, after the semilocal runs in VASP 6.6.1, with our own scripts for the search, the relaxations and the size correction", "known_error": "As it's run here, against 9 measured levels of interstitials (all in Si or Ge), this method was 0.13 eV off on average, or 12% of the gap (28% at worst), where guessing mid-gap is 26% off. Any that it didn't find in the gap (2) count as at its edge. That missed our pass mark, since it lacked over a fifth of the levels. It gave no value for 1 more. The tests of the method as it's run here weren't blind: the calculation, and our rules for which values count, were refined after results on those cases had been seen, though nothing was fitted to them."}, "values": {"host_band_gap_eV": 2.15, "stable_charges": [2, 0], "transition_levels": [{"charges": "+2/0", "above_valence_band_eV": 0.28, "below_conduction_band_eV": 1.87}]}}, "DD-RSH-CAM": {"method": {"name": "DD-RSH-CAM supercell at one k-point, with the atoms relaxed from where r²SCAN left them after a search in PBEsol, and corrected for its size, with r²SCAN's changes of energy in a larger supercell of 96 atoms", "program": "Our DFT code, after the semilocal runs in VASP 6.6.1, with our own scripts for the search, the relaxations and the size correction", "known_error": "As it's run here, against 9 measured levels of interstitials (all in Si or Ge), this method was 0.23 eV off on average, or 20% of the gap (54% at worst), and mostly too high, where guessing mid-gap is 26% off. Any that it didn't find in the gap (2) count as at its edge. That missed our pass mark, since it lacked over a fifth of the levels. It gave no value for 1 more. The tests of the method as it's run here weren't blind: the calculation, and our rules for which values count, were refined after results on those cases had been seen, though nothing was fitted to them."}, "values": {"host_band_gap_eV": 2.26, "stable_charges": [2, 0], "transition_levels": [{"charges": "+2/0", "above_valence_band_eV": 0.33, "below_conduction_band_eV": 1.92}]}}}, "formation_energy_from_the_elements_in_mid_gap": {"about": "The guest comes from its element at 0 K, and any atom that it replaces returns to its own, so no compound limits their chemical potentials. The Fermi level is in the middle of HSE06's gap, and each method has its own lowest charge there. The elements have r²SCAN's structures and magnetic orders in each method, but for weak moments and moves worth under 0.05 eV, and any change that r²SCAN found in a larger supercell is added in each. Unless it's noted otherwise, the r²SCAN and rev-vdW-DF2 values are VASP's, shifted by our DFT code's difference from it on single points in r²SCAN. The HSE06 value comes from the same code and supercells as its levels, with no dispersion forces. The rev-vdW-DF2 value comes from single points in VASP on r²SCAN's structures and spins, at each charge within 0.5 eV of the lowest in r²SCAN. HSE06's and rev-vdW-DF2's formation energies haven't been checked against measurements.", "r²SCAN": {"program": "VASP, shifted towards our DFT code", "charge": 0, "energy_eV": 4.31}, "HSE06": {"program": "our DFT code", "charge": 0, "energy_eV": 4.35, "by_charge_with_fermi_level_at_valence_band_top_eV": {"+2": 3.79, "0": 4.35}}, "rev-vdW-DF2": {"program": "VASP, shifted towards our DFT code", "charge": 0, "energy_eV": 3.93}, "agreement": {"on_the_sign": "they agree", "spread_eV": 0.42, "spread_as_percent_of_the_mean_size": 10}}, "explaining_quantities": {"about": "These are for the first supercell, and the charges that came out stable, except those whose energy is only an estimate. Each functional relaxes from the last one's structure, and stops once it's predicted to gain under 8 meV more (16 in r²SCAN, after its first step), so distances may be a few hundredths of an Å off its own minimum, or still the last one's. One k-point can split bonds that should be equal, by as much as 6% for a soft centre in a narrow gap, and so a splitting of that size doesn't show a real distortion. A guest's move off its site may be false too. Orbitals are Kohn–Sham ones at the supercell's one k-point, which misses the band edges, and count from that functional's own valence-band top with no correction for the cell's charge, so they aren't transition levels. The nearest atoms needn't all be bonded.", "host_band_edges_on_r²SCAN's_structure_with_the_mean_potentials_aligned": {"r²SCAN": {"valence_band_top_eV": 0.0, "conduction_band_bottom_eV": 1.87}, "HSE06": {"valence_band_top_eV": -0.21, "conduction_band_bottom_eV": 1.94}}, "host_static_permittivity_in_r²SCAN_principal_values": [11.2, 11.2, 11.2], "r²SCAN": {"moments_and_shares": "within VASP's atomic spheres", "by_charge": {"+2": {"nearest_atoms_Å": {"Al": [2.59, 3.05], "As": [2.77, 3.07], "In": [3.17]}, "largest_move_of_a_host_atom_Å": 1.47, "the_cell's_moment_μB": 0, "highest_filled_orbital": {"eV": -0.41, "percent_on_the_guest": 0}, "lowest_empty_orbital": {"eV": 1.27, "percent_on_the_guest": 6}}, "0": {"nearest_atoms_Å": {"Al": [2.63, 2.64, 2.64], "In": [2.75], "As": [2.96, 2.96, 2.97, 3.01, 3.02, 3.02]}, "largest_move_of_a_host_atom_Å": 0.27, "the_cell's_moment_μB": 0, "highest_filled_orbital": {"eV": -0.45, "percent_on_the_guest": 1}, "lowest_empty_orbital": {"eV": 2.21, "percent_on_the_guest": 1}}}}, "HSE06": {"moments_and_shares": "Hirshfeld's and Voronoi's, in our DFT code", "by_charge": {"+2": {"nearest_atoms_Å": {"Al": [2.57, 3.06], "As": [2.76, 3.07], "In": [3.18]}, "largest_move_of_a_host_atom_Å": 1.47, "the_cell's_moment_μB": 0, "highest_filled_orbital": {"eV": -0.45, "percent_on_the_guest": 1}, "lowest_empty_orbital": {"eV": 1.67, "percent_on_the_guest": 4}}, "0": {"nearest_atoms_Å": {"Al": [2.64, 2.64, 2.64], "In": [2.77], "As": [2.94, 2.94, 2.95, 3.0, 3.0, 3.0]}, "largest_move_of_a_host_atom_Å": 0.27, "the_cell's_moment_μB": 0, "highest_filled_orbital": {"eV": -0.5, "percent_on_the_guest": 2}, "lowest_empty_orbital": {"eV": 2.5, "percent_on_the_guest": 1}}}}, "DD-RSH-CAM": {"moments_and_shares": "Hirshfeld's and Voronoi's, in our DFT code", "by_charge": {"+2": {"nearest_atoms_Å": {"Al": [2.57, 3.06], "As": [2.77, 3.07], "In": [3.17]}, "largest_move_of_a_host_atom_Å": 1.48, "the_cell's_moment_μB": 0, "highest_filled_orbital": {"eV": -0.45, "percent_on_the_guest": 1}, "lowest_empty_orbital": {"eV": 1.78, "percent_on_the_guest": 4}}, "0": {"nearest_atoms_Å": {"Al": [2.64, 2.64, 2.64], "In": [2.76], "As": [2.94, 2.95, 2.95, 2.99, 3.0, 3.0]}, "largest_move_of_a_host_atom_Å": 0.28, "the_cell's_moment_μB": 0, "highest_filled_orbital": {"eV": -0.5, "percent_on_the_guest": 2}, "lowest_empty_orbital": {"eV": 2.59, "percent_on_the_guest": 1}}}}}, "structure": {"host": {"relaxed_in": "r²SCAN", "relaxed_by": "our DFT code", "cell": {"a": 5.781}, "sites": [["In", "1a", 0, 0, 0], ["Al", "3c", 0, 0.5, 0.5], ["As", "4e", 0.2605, 0.2605, 0.2605]], "starting_structure": "an ordered model of a disordered alloy, made by putting other elements into a structure from the Materials Project or the Crystallography Open Database and relaxing it with the learned potential PET-OMat"}, "defect_in_r²SCAN": {"supercell_vectors_Å": [[-5.781, -5.781, 5.781], [-5.781, 5.781, 5.781], [-5.781, 0.0, -11.561]], "the_16_nearest_atoms_from_the_guest_by_charge_Å": {"+2": [["Al", -2.09, -1.2, -0.95], ["As", 0.27, 1.91, 1.99], ["Al", 1.5, 2.64, -0.2], ["As", -0.2, -2.31, -2.0], ["In", 1.52, -0.47, 2.75], ["As", 2.79, 1.0, -1.68], ["In", 1.3, -0.52, -3.22], ["As", -2.94, 0.91, -1.79], ["As", 2.77, -2.03, 0.98], ["Al", 1.22, -3.48, -0.34], ["As", -3.02, -2.16, 1.05], ["Al", -1.95, 2.41, 2.56], ["As", -0.15, 3.67, -1.69], ["Al", 4.19, -0.59, -0.44], ["Al", -1.5, 2.29, -3.25], ["As", -0.14, -2.04, 3.95]], "0": [["Al", -1.54, 1.53, -1.49], ["Al", 1.49, 1.53, 1.54], ["Al", -1.54, -1.5, 1.53], ["In", 1.59, -1.59, -1.58], ["As", -0.06, 0.06, 2.96], ["As", -0.06, 2.96, 0.07], ["As", -2.96, 0.06, 0.05], ["As", -0.07, 0.05, -3.01], ["As", 3.02, 0.05, 0.07], ["As", -0.06, -3.02, 0.05], ["As", -2.74, 2.73, 2.73], ["Al", 1.41, 1.45, -4.35], ["Al", 1.43, -4.34, 1.46], ["Al", 4.36, 1.45, -1.4], ["Al", -1.47, -4.34, -1.43], ["Al", -1.47, -1.43, -4.35]]}}}, "notes": {"on all the methods": ["Where this defect is positive, the Ar atom itself probably stays neutral, and the carriers lie mostly on the host's atoms, so those levels aren't Ar's own. It wasn't tested whether the same distortion would hold them without the Ar, and no barrier to it was calculated.", "Charges from +2 to −2 were calculated, in a supercell of 48 atoms whose images lie 10.0 Å apart. There, at one mean-value k-point, away from Γ, VASP relaxed 89 defect structures with PBEsol, and then, with r²SCAN, the best at each charge that the defect held. A relaxation stops, often at its first step in the second functional, once it is predicted to gain under 4 meV more in the first or 8 meV in the second (16 after its first step), and that gain is counted. One that runs out of steps may have up to 50 meV left. The size correction (after Kumagai and Oba) uses a static permittivity of 11.2. Of the structures in PBEsol, 60 began from random places, at charges of +2, +1 and 0, and four of these came to no usable end. An earlier best structure at each such charge was also relaxed further in PBEsol, towards a tolerance of 0.2 meV. Where PBEsol left other forms near the best there, the lowest few were relaxed in r²SCAN too. Last, two in PBEsol began from the best structure of a nearby charge. That stage, with its finds carried to nearby charges, lowered the first supercell's own state by 0.06 eV at +2 and 0.44 eV at +1.", "Only its likeliest places and some random ones were calculated, so a lower one may have been missed.", "A guest that takes a host atom's site, and leaves that atom between the others, can count as this defect too, but the search often misses such forms. The values aren't compared with those of the two as separate defects, which may cost less.", "Only the nearest neighbours are listed, so longer bonds may be left out.", "Every value leaves out spin–orbit coupling, which in r²SCAN narrows the host's gap by 0.10 eV (5%).", "The host was relaxed with its symmetry kept. On a coarser k-mesh that both codes took, VASP's gap with the supercell's PAW files differs from our DFT code's in HSE06 by +0.001 eV (+0.0%), and in DD-RSH-CAM by +0.015 eV (+0.7%).", "DD-RSH-CAM's share of exact exchange comes from the electronic permittivity in r²SCAN, and wasn't made self-consistent. Fitted to the screening in the random-phase approximation on r²SCAN's bands, its inverse range is 1.19 Å⁻¹.", "The search can still miss a lower structure. In 91 settled defects of a random sample, twelve further random starting structures at each charge that they held lowered the least energy at some Fermi level by over 0.1 eV in 11, in r²SCAN's first supercell. The median of those falls was 0.4 eV (17% of the gap), and the largest 1.9 eV. Counting unstable charges too, 27 of 424 states fell by over 0.1 eV. This record's search had one more round than was tested there, and how often that still misses a structure wasn't measured.", "At a charge of +2 and +1, the search's last stage replaced its earlier state, for a gain of under 0.5 eV. That earlier state could still be the lower in a larger supercell or a hybrid.", "To scale any error here, 0.1 eV is 4.6% of this crystal's gap in HSE06. The tests and other runs of ours that the methods' notes cite mostly used earlier builds of the programs."], "on r²SCAN": ["Aligned by the mean electrostatic potential, HSE06's valence-band top lies 0.21 eV below r²SCAN's, and its conduction-band bottom 0.07 eV above r²SCAN's, whose gap is 1.87 eV with the supercell's settings. Unless it is said below, a deep level stays put while those edges move, so its depth changes by that edge's shift.", "With r²SCAN, VASP also relaxed the states that are stable or nearly so in a larger supercell, of 96 atoms whose images lie 14.2 Å apart, and corrected them likewise. That changed their energies by −0.15 eV at +2, 0.00 eV at +1 and +0.02 eV at 0. The results include those changes, while the structures and the relaxation that follows a capture are the first cell's. Any other charge takes the change of the nearest one that was repeated. Counting from the valence-band top, the first cell alone gave (+2/0) at 0.19 eV.", "The level (+2/0) takes more than one electron at once (negative U), and there the charge +1 lies 0.23 eV higher.", "At a charge of 0, it has 3 Al at 2.64 Å, 1 In at 2.75 Å and 6 As at 2.96 to 3.02 Å. At a charge of +2, it has 2 Al at 2.59 to 3.05 Å, 2 As at 2.77 to 3.07 Å and 1 In at 3.17 Å, and one As atom has moved 1.5 Å away from it, and two As have formed a bond of 2.59 Å.", "At a charge of +2 the defect can capture an electron from the conduction-band bottom, which frees 1.64 eV. The atoms then move, by 7.0 amu^½ Å in mass-weighted distance, and give 0.84 eV to phonons, so the emission peaks at 0.80 eV. By the forces that set off that motion, the phonons' mean energy is 18 meV, and so the Huang–Rhys factor is 48. That makes the band 0.29 eV wide at half its height in the cold, and 0.50 eV at 300 K. The two states' parabolas cross 0.19 eV up, which is the classical barrier to capture without light. Any error in HSE06's gap passes into these energies. This capture is at the level (+2/+1), 0.51 eV above the valence-band top and 1.64 eV below the conduction-band bottom. That isn't among the levels above, since the state at a charge of +1 misses being stable by 0.23 eV where it comes nearest. In that state, with one unpaired electron and 63% of the atoms' spin on one As, it has 1 Al at 2.43 Å and 1 As at 2.72 Å, and one As atom has moved 1.3 Å away from it. Stiff modes rule the phonons' mean energy, so the Huang–Rhys factor is a lower bound. In our tests of an earlier version of this method in GaN, emission peaks were 0.15 to 0.9 eV too low, or 4 to 26% of its gap.", "That near the valence-band top, and at so high a charge, (+2/0) may not lie in the gap at all, given the error of the correction for the cell's size.", "The chemical potentials rest on energies at 0 K in r²SCAN, by our DFT code, of the elements, the host and any competing phases, each relaxed within its symmetry and searched for lower magnetic states in small cells. Those phases were picked from lists of known and predicted crystals by earlier calculations and learned potentials' estimates, so one may have been missed. Unmeasured cells that seem to be only the host with a little of the guest weren't counted."], "on HSE06": ["Our DFT code then relaxed the perfect cell and three of the defect's structures in HSE06, on the same lattice. The perfect cell's atoms moved by up to 0.01 Å, which gained 0.00 eV, and the defect's structures were given the same moves beforehand. The valence-band top and the gap of 2.15 eV are HSE06's by our DFT code for the crystal's own cell, whose atoms were relaxed likewise, but on a k-mesh and with its symmetry kept. That hardly changed the gap.", "At each structure's end our DFT code searched for a lower electronic state, with the net spin free. The atoms were held in that search, so it can miss a state that is lower only once they have moved. For the states that count it found none more than 0.03 eV lower.", "With r²SCAN, VASP also relaxed the states that are stable or nearly so in a larger supercell, of 96 atoms whose images lie 14.2 Å apart, and corrected them likewise. That changed their energies by −0.15 eV at +2, 0.00 eV at +1 and +0.02 eV at 0. HSE06 wasn't run in that cell, and its energies at those charges are given the same changes. Any other charge takes the change of the nearest one that was repeated.", "As the Fermi level rises through the gap, the defect's charge goes from +2 to 0. (+2/0) lies 0.28 eV above the valence-band top and 1.87 eV below the conduction-band bottom. It takes more than one electron at once (negative U), and there the charge +1 lies 0.25 eV higher. No negative state was found to be stable in the gap.", "Counting from the valence-band top, the study from r²SCAN's energies, in the same gap, has (+2/0) at 0.28 eV.", "At a charge of 0, it has 3 Al at 2.64 Å, 1 In at 2.77 Å and 6 As at 2.94 to 3.00 Å. At a charge of +2, it has 2 Al at 2.57 to 3.06 Å, 2 As at 2.76 to 3.07 Å and 1 In at 3.18 Å, and one As atom has moved 1.5 Å away from it, and two As have formed a bond of 2.58 Å.", "The defect's own relaxation in HSE06 gained 0.01 eV at +2, 0.01 eV at +1 and 0.01 eV at 0.", "The following capture's numbers are only for information, and aren't settled, since one of its two states isn't counted as stable. At a charge of +2 the defect can capture an electron from the conduction-band bottom, which frees 1.62 eV. The atoms then move, by 7.1 amu^½ Å in mass-weighted distance, and give 0.84 eV to phonons, so the emission peaks at 0.78 eV. By the forces that set off that motion, the phonons' mean energy is 17 meV, and so the Huang–Rhys factor is 48. That makes the band 0.28 eV wide at half its height in the cold, and 0.50 eV at 300 K. The two states' parabolas cross 0.18 eV up, which is the classical barrier to capture without light. Any error in HSE06's gap passes into these energies. This capture is at the level (+2/+1), 0.53 eV above the valence-band top and 1.62 eV below the conduction-band bottom. That isn't among the levels above, since the state at a charge of +1 misses being stable by 0.25 eV where it comes nearest. In that state, with one unpaired electron and 56% of the atoms' spin on one As, it has 1 Al at 2.42 Å and 1 As at 2.72 Å, and one As atom has moved 1.3 Å away from it.", "That near the valence-band top, and at so high a charge, (+2/0) may not lie in the gap at all, given the error of the correction for the cell's size."], "on DD-RSH-CAM": ["Our DFT code then relaxed the perfect cell and three of the defect's structures in DD-RSH-CAM, on the same lattice. The perfect cell's atoms hardly moved. The valence-band top and the gap of 2.26 eV are DD-RSH-CAM's by our DFT code for the crystal's own cell, whose atoms were relaxed likewise, but on a k-mesh and with its symmetry kept. That hardly changed the gap. DD-RSH-CAM's share of exact exchange falls from 100% at short range to 11% at long range, which is the inverse of the crystal's electronic permittivity, and is half way between at 0.4 Å.", "At each structure's end our DFT code searched for a lower electronic state, with the net spin free. The atoms were held in that search, so it can miss a state that is lower only once they have moved. For the states that count it found none more than 0.03 eV lower.", "With r²SCAN, VASP also relaxed the states that are stable or nearly so in a larger supercell, of 96 atoms whose images lie 14.2 Å apart, and corrected them likewise. That changed their energies by −0.15 eV at +2, 0.00 eV at +1 and +0.02 eV at 0. DD-RSH-CAM wasn't run in that cell, and its energies at those charges are given the same changes. Any other charge takes the change of the nearest one that was repeated.", "As the Fermi level rises through the gap, the defect's charge goes from +2 to 0. (+2/0) lies 0.33 eV above the valence-band top and 1.92 eV below the conduction-band bottom. It takes more than one electron at once (negative U), and there the charge +1 lies 0.27 eV higher. No negative state was found to be stable in the gap.", "Counting from the valence-band top, the study from r²SCAN's energies, in HSE06's gap of 2.2 eV, has (+2/0) at 0.28 eV. That puts (+2/0) 1.87 eV below HSE06's conduction-band bottom.", "At a charge of 0, it has 3 Al at 2.64 Å, 1 In at 2.76 Å and 6 As at 2.94 to 3.00 Å. At a charge of +2, it has 2 Al at 2.57 to 3.06 Å, 2 As at 2.77 to 3.07 Å and 1 In at 3.17 Å, and one As atom has moved 1.5 Å away from it, and two As have formed a bond of 2.58 Å.", "The defect's own relaxation in DD-RSH-CAM gained 0.01 eV at +2, 0.00 eV at +1 and 0.01 eV at 0.", "The following capture's numbers are only for information, and aren't settled, since one of its two states isn't counted as stable. At a charge of +2 the defect can capture an electron from the conduction-band bottom, which frees 1.65 eV. The atoms then move, by 7.1 amu^½ Å in mass-weighted distance, and give 0.81 eV to phonons, so the emission peaks at 0.84 eV. By the forces that set off that motion, the phonons' mean energy is 17 meV, and so the Huang–Rhys factor is 47. That makes the band 0.28 eV wide at half its height in the cold, and 0.49 eV at 300 K. The two states' parabolas cross 0.22 eV up, which is the classical barrier to capture without light. Any error in DD-RSH-CAM's gap passes into these energies. This capture is at the level (+2/+1), 0.60 eV above the valence-band top and 1.65 eV below the conduction-band bottom. That isn't among the levels above, since the state at a charge of +1 misses being stable by 0.27 eV where it comes nearest. In that state, with one unpaired electron and 55% of the atoms' spin on one As, it has 1 Al at 2.42 Å and 1 As at 2.73 Å, and one As atom has moved 1.4 Å away from it."]}, "run_times": ["HSE06 single point, with a search for lower states, in our DFT code, 2 runs (48 to 49 atoms): 122 to 139 s each on 8 vCPUs (AMD EPYC, Intel Xeon).", "HSE06 relaxation, with a search for lower states, in our DFT code, 4 runs (48 to 49 atoms): 112 to 264 s each on 8 vCPUs (AMD EPYC, Intel Xeon).", "HSE06 band edges of the host in our DFT code (8 atoms): 9 s on 16 vCPUs (AMD EPYC).", "HSE06 relaxation of the host's own cell in our DFT code (8 atoms): 13 s on 8 vCPUs (AMD EPYC).", "HSE06 band edges of the host in our DFT code (8 atoms): 14 s on 8 vCPUs (AMD EPYC).", "DD-RSH-CAM single point, with a search for lower states, in our DFT code, 2 runs (48 to 49 atoms): 136 to 536 s each on 8 vCPUs (AMD EPYC, Intel Xeon).", "DD-RSH-CAM relaxation, with a search for lower states, in our DFT code, 4 runs (48 to 49 atoms): 70 to 329 s each on 8 vCPUs (AMD EPYC, Intel Xeon).", "DD-RSH-CAM band edges of the host in our DFT code (8 atoms): 12 s on 16 vCPUs (AMD EPYC).", "DD-RSH-CAM relaxation of the host's own cell in our DFT code (8 atoms): 19 s on 8 vCPUs (AMD EPYC).", "DD-RSH-CAM band edges of the host in our DFT code (8 atoms): 50 s on 8 vCPUs (Intel Xeon).", "HSE06 single point of a reference in our DFT code (1 atoms): 5 s on 8 vCPUs (AMD EPYC).", "r²SCAN single point, with a search for lower states, in our DFT code, 3 runs (48 to 49 atoms): 37 to 92 s each on 8 vCPUs (AMD EPYC, Intel Xeon).", "r²SCAN single point of a reference in our DFT code (1 atoms): 6 s on 8 vCPUs (Intel Xeon)."]}